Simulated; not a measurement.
{"formula": "CeCuPb", "space_group": "P6_3/mmc", "property": "magnetic moments under pressure", "method": {"name": "r²SCAN, from cells of slightly less and more volume with the shape and atoms relaxed, at 0 K", "program": "dft", "known_error": "In our tests of r²SCAN on three strongly magnetic metals, the net moment's fall with pressure was within 12% of the measured one in two of them, but three times too small in YFe₂, and in 29 crystals whose d ln m/d ln V was 1 or more, another meta-GGA found no magnetic order in half, and typically differed by a factor of two in the rest."}, "notes": ["The values leave out spin–orbit coupling.", "The remaining notes are on the crystal's structure and ground state.", "r²SCAN leaves the 4f electron of trivalent Ce at the Fermi level, which can make an insulator a metal. A partly filled 4f shell has several states in r²SCAN, and a calculation can end in one that is up to 0.1 eV per atom above the lowest.", "r²SCAN can give a metal moments that are too large, or that the real one lacks, and can choose the wrong order."], "caution": "Some of these results are doubtful; see the notes after them.", "values": {"log_moment_slope_with_log_volume": null, "hydrostatic_bulk_modulus_GPa": null}, "structure": {"cell": {"a": 4.617, "c": 8.194}, "sites": [["Ce", "2a", 0, 0, 0], ["Cu", "2c", "1/3", "2/3", 0.25], ["Pb", "2d", "1/3", "2/3", 0.75]], "relaxed_in": "r²SCAN", "starting_structure": "a calculated one from the Open Quantum Materials Database"}, "ground_state": {"method": "r²SCAN", "program": "dft", "energy_above_hull_meV_per_atom": 45, "magnetic_order": "antiferromagnetic", "kind_of_order_is_decided_in_this_method": false}, "notes_on_the_results": {"notes": ["Under pressure the cell's shape doesn't follow smoothly, so the numbers that follow may be far off, and don't count as results. With 2% less and more volume (steps of 0.02 in ln V), and the shape and atoms relaxed, in the same magnetic order, the pressure changes by +2.25 and −1.07 GPa, which is a bulk modulus of 83.0 GPa. Each 1% of volume changes a by 0.12% and c by 0.76%. The integral of the spin density's size, which is 0.42 μB per atom, changes by −5.62% when squeezed and by −0.64% when stretched. Those make no single slope, as where the spin state changes. The squeezed side alone gives a d ln m/d ln V of 2.81 and the stretched side −0.32, and neither counts as a result.", "Its elastic constants didn't settle whether the structure is mechanically stable, and these results are for it with its symmetry kept.", "The remaining notes are on the crystal's structure and ground state.", "The crystal lies 45 meV per atom above another structure of this formula, one from OQMD in space group F-43m.", "The magnetic order is undecided, since the lowest states are too close to rank with confidence.", "Spin–orbit coupling takes the ground state's density of states at the Fermi level from 0.13 to 0.15 per eV per atom."]}, "run_times": {"this_property": ["r²SCAN relaxation in a fixed cell, 9 runs (12 atoms, 300 k-points, spin-polarised): from 1.7 min (1 step) to 7.5 min (3 steps) on 16 vCPUs (AMD EPYC), summing to 37 min.", "r²SCAN relaxation in a fixed cell, with its SCF unconverged, 2 runs (12 atoms, 300 k-points, spin-polarised): 2.7 to 3.0 min each on 16 vCPUs (AMD EPYC).", "Together these used 11 vCPU-hours."]}}